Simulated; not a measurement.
{"step": "SiCl2(CH3)2* → SiCl2CH3* + CH3*", "face": "Cu(111)", "about": "Part of a network of reactions for the thermal atomic layer deposition of Cu on itself. The slab was cut from the crystal at rev-vdW-DF2's lattice (a = 3.608 Å), and is 6.2 Å thick, with its lowest 50% of atoms held. In rev-vdW-DF2's tests of this slab with Cl, CO and an adatom, a finer k-mesh than the energies' moved an energy of adsorption by up to 0.02 eV (1.4%), a wider cell (where the site was the same) by 0.03 eV (2.2%), and more held layers by 0.04 eV (3.0%), where the percentages are of those energies' mean size.", "method": "Plane-wave PAW DFT in our DFT code. rev-vdW-DF2 made the structures and vibrations, from starts that learned potentials proposed, and r²SCAN+rVV10, optB88-vdW and RPBE are single points on those structures. optB88-vdW is close kin to rev-vdW-DF2, so their agreement shows little, and RPBE has no dispersion, so it binds large fragments too weakly. A star marks what is adsorbed. Each fragment is alone in its cell on a clean face, where a film that grows is crowded and rough. Energies are electronic, with no zero-point energy unless they say so. The slab is Cu64, with its lowest 32 atoms held, in a cell of 0.90 nm² by 25 Å, with a dipole correction. Its k-mesh is 2×2 shifted for structures and 4×4 shifted for energies, which are extrapolated from a Gaussian smearing of 0.2 eV. Each energy had a search for lower electronic states. rev-vdW-DF2's also tested for a magnet, and the other methods have spin only where it found one. Wavenumbers are with the slab held still, so by the reduced mass the stretch of a bond to one of its atoms is too low, by up to about half where that atom is much the lighter. Reactants and products are each at their lowest found, and apart, from runs that aren't among those timed here. For a metal complex that any cycle doses, a whole silane, H2, O2, O3 and N2O, that is only among the forms in which it lands from the gas. Free molecules and solids were relaxed in rev-vdW-DF2 too, in cells and meshes of their own, and each method has one cutoff for them and the slab. Atoms count as bonded within 1.22 times the sum of their covalent radii plus 0.1 Å, and hollows of different stacking aren't told apart.", "search": "The learned potential PET-MAD began 36 scans and 80 guesses with the bonds half made, and refined the lowest, which it also tried at 24 other places. Another learned potential climbed from 32 copies of the lowest tops. DFT tried 3 of the lowest paths, and a lower one may exist. Moves between sites and conformers are taken to be faster than the step. One calculator jumped between all these structures, which is the likely cause of any warning on its trajectory's energy.", "known_errors": ["Against 15 barriers of small molecules on Ru, Rh, Ir and NiAl, derived from measurements (three are those of functionals that match molecular beams, one of them RPBE), the mean absolute error was 0.41 eV (46% of the mean size) in rev-vdW-DF2, 0.50 (55%) in r²SCAN+rVV10, 0.35 (39%) in optB88-vdW and 0.16 (18%) in RPBE. On average rev-vdW-DF2 put the 7 from the gas 0.56 eV (77%) too low, the 5 splittings on the surface 0.29 eV (31%) too low and the 3 recombinations 0.28 eV (22%) too high. In rev-vdW-DF2, 29 differences between them of over 0.2 eV (0.87 on average) were 58% off, and 86% had the right sign. So rev-vdW-DF2 missed our pass mark (0.2 eV and 25%, with differences under 50% off and 85% right in sign). RPBE met it. Trends between faces are barely tested. No measured case had a halogen, a precursor or a large ligand, or was on Mo or a silicide.", "A random 162 steps were searched again on PET-MAD alone, about three times as hard and from another seed. In rev-vdW-DF2 its top was over 0.1 eV lower (about 14% of a typical barrier) in 24, and that much higher in 11. Only 10 of the lower ones were converged saddles that lead to the products, and those were at most 0.5 eV lower.", "As a test of the program alone, VASP made r²SCAN+rVV10 single points on the same structures for 1099 steps of smaller fragments without spin. Its barriers differed from our DFT code's by a mean 0.004 eV (0.6% of their mean size), and by at most 0.03."], "outcome": "The top is a saddle that was converged on DFT's forces, with a negative curvature along its mode. DFT relaxations from its two sides gave the structures before and after it. Those could stop at 0.05 eV/Å, so either may be a shelf and no true minimum.", "top_above_the_reactants_eV": {"rev-vdW-DF2": 2.52, "r²SCAN+rVV10": 2.53, "optB88-vdW": 2.58, "RPBE": 2.77, "range": "0.25 eV, 10% of their mean size (0.06 eV without RPBE)"}, "top_above_the_free_molecule_eV": {"rev-vdW-DF2": 2.1, "r²SCAN+rVV10": 1.98, "optB88-vdW": 2.04, "RPBE": 3.07, "range": "1.09 eV, 47% of their mean size (0.12 eV without RPBE)", "signs": "agree"}, "reaction_energy_eV": {"rev-vdW-DF2": 0.5, "r²SCAN+rVV10": 0.2, "optB88-vdW": 0.63, "RPBE": 1.09, "range": "0.89 eV, 147% of their mean size (0.43 eV without RPBE)", "signs": "agree"}, "rates": {"about": "By transition-state theory, at kT/h over the highest in free energy of the top and the two sides, with no tunnelling, diffusion or count of equivalent paths. Where two fragments meet, a constant is per site, and is to be multiplied by both coverages. The adsorbate's atoms vibrate harmonically on a rigid slab, with imaginary modes and those under 50 cm⁻¹ raised to that, which understates the entropy of what is loosely bound.", "°C": [200, 300, 400], "forward": {"rev-vdW-DF2_zero_point_change_to_the_top_eV": -0.1, "rev-vdW-DF2_prefactor_over_the_top_at_300_°C_per_s": "7.4e+12", "log10_rate_constant_per_s": {"rev-vdW-DF2": [-13.0, -8.4, -5.2], "r²SCAN+rVV10": [-13.1, -8.5, -5.3], "optB88-vdW": [-13.6, -8.9, -5.6], "RPBE": [-15.6, -10.6, -7.0], "range": [2.6, 2.2, 1.8], "range_without_RPBE": [0.6, 0.5, 0.4]}}, "backward": {"rev-vdW-DF2_zero_point_change_to_the_top_eV": -0.03, "rev-vdW-DF2_prefactor_over_the_top_at_300_°C_per_s": "1.6e+13", "log10_rate_constant_per_s": {"rev-vdW-DF2": [-8.1, -4.3, -1.7], "r²SCAN+rVV10": [-11.3, -7.0, -4.0], "optB88-vdW": [-7.3, -3.7, -1.2], "RPBE": [-4.4, -1.3, 0.9], "range": [6.9, 5.7, 4.9], "range_without_RPBE": [4.0, 3.3, 2.8]}}, "from_the_gas": {"about": "Of an ideal gas that is trapped at every collision, and then either leaves or takes this step, on 15 sites a nm².", "collisions_per_site_and_s_at_10_Pa": [7100.0, 6500.0, 6000.0], "log10_chance_per_collision": {"rev-vdW-DF2": [-25.0, -21.1, -18.2], "r²SCAN+rVV10": [-23.7, -20.0, -17.3], "optB88-vdW": [-24.4, -20.5, -17.8], "RPBE": [-35.4, -29.6, -25.5], "range": [11.7, 9.6, 8.2], "range_without_RPBE": [1.3, 1.1, 0.9]}}}, "in_rev-vdW-DF2": {"apart": {"SiCl2(CH3)2*": "no bond to the slab", "CH3*": "C to 3 Cu", "SiCl2CH3*": "Si to 3 Cu"}, "along_the_path": {"before": {"eV_against_the_top_on_the_structures_mesh": -2.49, "parting_Si5–C6_Å": 1.85, "bonded": "no bond to the slab"}, "top": {"eV_against_the_top_on_the_structures_mesh": 0.0, "parting_Si5–C6_Å": 2.89, "bonded": "C to 3 Cu"}, "after": {"eV_against_the_top_on_the_structures_mesh": -2.06, "parting_Si5–C6_Å": 4.37, "bonded": "Si to 1 Cu; C to 3 Cu"}}, "at_the_top": {"bonds_to_the_slab_Å": {"C6–Cu(s)": [2.23, 2.31, 2.36]}, "own_bonds_Å": {"C1–Si5": 1.89, "Si5–Cl10": 2.12, "Si5–Cl11": 2.11}, "bader_charge_e": -0.36, "bader_charges_e": {"C1": -0.69, "Si5": 1.96, "C6": -0.35, "Cl10": -0.74, "Cl11": -0.74}, "work_function_eV": {"clean": 5.02, "with_it": 4.25}, "d_band_centre_of_the_bonded_atoms_when_clean_eV": -2.44, "moment_of_the_cell_μB": 0.42, "largest_move_of_a_slab_atom_Å": 0.05, "wavenumbers_cm-1": "128i 6 12 28 39 47 81 142 158 161 169 216 225 277 384 464 632 661 693 735 770 953 1206 1284 1354 1389 1398 2776 2933 2941 3009 3030 3045", "structure_Å": "C1 0.00 0.00 5.83; H2 0.74 -0.76 6.11; H3 0.36 0.99 6.14; H4 -0.95 -0.21 6.34; Si5 -0.26 -0.03 3.96; C6 -1.47 1.46 1.79; H7 -2.33 1.90 2.31; H8 -1.45 0.36 1.99; H9 -0.53 1.94 2.12; Cl10 1.66 0.24 3.09; Cl11 -0.80 -2.00 3.45; Cu(s) -2.80 2.32 0.05; Cu(s) -1.54 0.13 0.00; Cu(s) -0.27 2.33 0.02"}}, "notes": ["SiCl2(CH3)2* is taken as it lands from the gas, with no full bond from its Si to the slab. A form with one may be much lower, and may be the one in which it lands on another face.", "In RPBE the reactant lies above the free molecule at this structure, so that method's rates here mean little."], "run_times": ["a search for a fragment's poses with the learned potential PET-MAD (75 atoms): 516 s on 16 vCPUs (AMD EPYC).", "a search for a step's saddles with the learned potential PET-MAD (75 atoms): 4,144 s on 16 vCPUs (AMD EPYC).", "rev-vdW-DF2 search for a saddle and its ends in our DFT code, with the learned potential PET-MAD choosing the steps, 2 runs (75 atoms): 915 to 930 s each on 16 vCPUs (AMD EPYC).", "rev-vdW-DF2 relaxation of a slab in our DFT code (64 atoms): 33 s on 16 vCPUs (AMD EPYC).", "rev-vdW-DF2 single point on a slab in our DFT code, with a search for lower electronic states, 3 runs (64 to 75 atoms): 22 to 1,421 s each on 16 vCPUs (AMD EPYC, Intel Xeon).", "r²SCAN+rVV10 single point on a slab in our DFT code, with a search for lower electronic states (64 atoms): 210 s on 16 vCPUs (AMD EPYC).", "optB88-vdW single point on a slab in our DFT code, with a search for lower electronic states (64 atoms): 73 s on 16 vCPUs (Intel Xeon).", "RPBE single point on a slab in our DFT code, with a search for lower electronic states (64 atoms): 50 s on 16 vCPUs (AMD EPYC).", "searches for saddles and their ends with a learned potential, and not DFT (75 atoms): 31 s on one shared H100.", "r²SCAN+rVV10 single point on a slab in our DFT code, with a search for lower electronic states (75 atoms): 497 s on 32 vCPUs (Intel Xeon).", "optB88-vdW single point on a slab in our DFT code, with a search for lower electronic states (75 atoms): 960 s on 32 vCPUs (Intel Xeon).", "RPBE single point on a slab in our DFT code, with a search for lower electronic states (75 atoms): 454 s on 32 vCPUs (Intel Xeon).", "rev-vdW-DF2 force constants of an adsorbate by finite differences in our DFT code, 2 runs (75 atoms): 641 to 918 s each on 16 vCPUs (AMD EPYC, Intel Xeon)."]}